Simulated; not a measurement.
{"formula": "LaTiTaGe2", "space_group": "I-4m2", "property": "plasma frequency and Fermi velocity", "method": {"name": "r²SCAN", "program": "The DFT code and BoltzTraP2 26.3.1", "known_error": "In our tests on 28 metals, its plasma frequencies missed the measured ones by 13% in the median and were mostly too high, most of all in the magnets Fe and FeSn, at 1.7 and 2.6 times the measured."}, "notes": ["BoltzTraP2 interpolated the bands from 525 irreducible k-points. The sums over the Fermi surface are at 300 K, without spin–orbit coupling. The plasma frequency is Drude's, unscreened. All electrons are taken to have one mean free path λ, which isn't calculated. Correlations that make electrons heavier are left out."], "structure": {"cell": {"a": 4.131, "c": 12.123}, "sites": [["La", "2a", 0, 0, 0], ["Ti", "2c", 0, 0.5, 0.25], ["Ta", "2d", 0, 0.5, 0.75], ["Ge", "4e", 0, 0, 0.3886]], "relaxed_in": "r²SCAN", "starting_structure": "a calculated one from the Alexandria database"}, "values": {"plasma_frequency_eV": 3.37, "rms_fermi_velocity_1e5_m_per_s": 3.79, "resistivity_times_mean_free_path_1e-16_ohm_m2": 16.9, "lowest_plasma_frequency_eV": 2.92, "highest_plasma_frequency_eV": 3.57, "resistivity_times_mean_free_path_along_best_axis_1e-16_ohm_m2": 15.2, "resistivity_times_mean_free_path_along_worst_axis_1e-16_ohm_m2": 22.2}, "ground_state": {"method": "r²SCAN", "program": "dft", "energy_above_hull_meV_per_atom": 68, "magnetic_order": "none"}, "notes_on_the_results": {"notes": ["The plasma frequency is 3.57 eV in the ab plane and 2.92 along c, with a root mean square of 3.37. On their own k-mesh, these sums have 0.62 states per eV and atom at the Fermi level.", "The resistivity times λ is 15.2 × 10⁻¹⁶ Ω m² in the ab plane and 22.2 along c, with a harmonic mean of 16.9."]}, "run_times": {"this_property": ["r²SCAN single point with band energies, 4 runs (5 atoms, 512 k-points): from 35 s (bands at 320 k-points) to 54 s (bands at 187 k-points) on 4 vCPUs, summing to 3.0 min.", "r²SCAN single point with band energies (5 atoms, 512 k-points, bands at 525 k-points): 10 s on 16 vCPUs (AMD EPYC).", "BoltzTraP2, band interpolation and Boltzmann transport, 3 runs (5 atoms, 3 bands): from 3 s (87 irreducible k-points) to 4 s (525 irreducible k-points) on 4 vCPUs (AMD EPYC), summing to 11 s.", "Together these used 15 vCPU-minutes."]}}